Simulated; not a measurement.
{"formula": "Rb4CuZn3F12", "space_group": "I4/mmm", "property": "Bader charges", "method": {"name": "r²SCAN+U (U = 3 eV on Cu), with Bader's analysis of the density", "program": "our DFT code", "known_error": "In our tests on over 100 crystals, our DFT code's and VASP's mean charges of an element differed by 0.01 e in the median, and by about 0.3 e at most, in perchlorates, where our DFT code's match a calculation with all the electrons."}, "notes": ["A Bader charge is not an oxidation state: in a salt it's usually smaller, and in an alloy it also counts how the atoms share the space.", "Our own script averages the atoms' charges, and gives any maximum of the density on a bond between two like atoms of a non-metal or metalloid to those atoms.", "The remaining notes are on the crystal's structure and ground state.", "In our tests on five chlorides and bromides, the gap in r²SCAN with a U was up to 1.5 eV too narrow. We have tested no fluoride, whose gap may be several eV too narrow.", "r²SCAN+U can choose the wrong magnetic order, or give one to a crystal that really has none.", "With a U, an order of the d orbitals can distort a crystal far more than it really does."], "caution": "The crystal's structure or ground state is in some doubt; see the notes after the results.", "values": {"mean_charges_e": {"Rb": 0.9, "Cu": 1.45, "Zn": 1.51, "F": -0.8}, "mean_basin_volumes_Å3": {"Rb": 21.4, "Cu": 8.8, "Zn": 8.6, "F": 13.1}}, "structure": {"cell": {"a": 8.259, "c": 8.132}, "sites": [["Rb", "8f", 0.25, 0.25, 0.25], ["Cu", "2a", 0, 0, 0], ["Zn", "2b", 0, 0, 0.5], ["Zn", "4c", 0, 0.5, 0], ["F", "4d", 0, 0.5, 0.25], ["F", "4e", 0, 0, 0.2358], ["F", "8i", 0.2564, 0, 0], ["F", "8j", 0.2555, 0.5, 0]], "relaxed_in": "r²SCAN+U (U = 3 eV on Cu)", "starting_structure": "a calculated one from the Alexandria database"}, "ground_state": {"method": "r²SCAN+U", "program": "our DFT code", "energy_above_hull_meV_per_atom": 8, "magnetic_order": "ferromagnetic", "kind_of_order_is_decided_in_this_method": false}, "notes_on_the_results": {"notes": ["The remaining notes are on the crystal's structure and ground state.", "The crystal's relaxation began in space group Im-3m with 20 atoms in the primitive cell, and didn't keep that symmetry.", "The magnetic order is undecided, since the lowest states are too close to rank with confidence. The spins lie 7.1 Å or more apart and hardly couple, so they would be paramagnetic at all but the lowest temperatures.", "The gap depends on the order: in r²SCAN+U and on the same k-points, another state, with opposed spins and no net moment, has a gap that is 0.11 eV wider."]}, "run_times": {"this_property": ["Our DFT code, r²SCAN+U single point with Bader charges (20 atoms, 6×6×6 k-mesh, spin-polarised): 38 s on 16 vCPUs (Intel Xeon)."]}}